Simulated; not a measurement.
{"defect": "N in place of O", "place": "6.9 Å into the amorphous In₃GaZn₂O₈ from interface 1, amorphous In₃GaZn₂O₈ under amorphous Al₂O₃", "stack": "amorphous Al₂O₃ on amorphous In₃GaZn₂O₈", "series": ["N on the O site in a stack of amorphous Al₂O₃ on amorphous In₃GaZn₂O₈, by its depth at interface 1, amorphous In₃GaZn₂O₈ under amorphous Al₂O₃"], "model": "The clean cell has 270 atoms and is 11.0 × 11.0 Å in the plane. It repeats 15 Å of amorphous In₃GaZn₂O₈ and 12 Å of amorphous Al₂O₃, with no vacuum. The periodic stack has 15 Å of amorphous In₃GaZn₂O₈ and 12 Å of amorphous Al₂O₃, with two abrupt interfaces and no hydrogen. Both glasses were melted and quenched together, with walls to keep their cations from mixing, on the learned potential NEP89, and then annealed on the learned potential PET-MAD, while a restraint kept the layers from polarising along the normal. This one was chosen from 8 that r²SCAN relaxed, by their energies, gaps, built-in fields and odd coordinations. It was quenched as InGaZnO₄, and In then replaced half of the Ga, evenly in depth and on the sites with more neighbours. r²SCAN aged it by keeping whichever of 882 local disturbances lowered it, and relaxed its atoms and its period at a fixed area. The glass rearranged on that replacement, with atoms moving by up to 2.1 Å, so a site may have other neighbours than in the InGaZnO₄ stack. It is one model of many possible local structures.", "method": "Plane-wave PAW DFT in our DFT code, with waves that fade out about a cutoff of 510 eV and end at 561, the one k-point (¼, ¼, ¼) and 0.01 eV of Gaussian smearing. The meta-GGA r²SCAN and the screened hybrid HSE06 each relaxed all the atoms, at a fixed lattice. The learned potential PET-MAD, which knows no charge, relaxed 50 starts near this site and proposed 18 forms. Rough neutral single points, and then the relaxed states' orbitals, suggested which charges could be stable with the Fermi level between about -0.1 and 2.5 eV on HSE06's scale below. No charge past ±4 was tried, nor past ±2 in a cell that differs from the clean one only by an O atom or an added H. This case is an exception, as its search went on to +5. r²SCAN relaxed the likeliest forms, and some that were built by rule, with the charge +5, +4, +3, +2, +1, 0 or −1. In each charge that it held, it also relaxed any new form among the lowest two that another learned potential found from those forms and 32 or more distortions. That search had two rounds, whose starts and forms are counted together, repeats included. The second had more and other distortions, and handed up to twice as many forms to r²SCAN. In the end each charge's Gaussian was moved across the layers from the defect's centre, by its fitted dipole over that charge and by 4 Å at most. The dipole was fitted again there, and that correction is the one used unless it gave a lower energy. The forms were then ranked again. HSE06 relaxed the lowest of them and further starts, with the charge +5, +4, +3, +2, +1, 0 or −1. Each charge's lowest state was then solved again, in every functional, with a free spin and a search for lower electronic states. A charge counts only if it stays at the defect. Its periodic images are removed by this study's own solution of Komsa and Pasquarello's model, with a Gaussian charge and a fitted dipole between layers of calculated permittivity, lined up at the far atoms. As a check, HSE06 relaxed each state again in a cell of twice the area, without that search. A layer's band edges are calculated apart, in the same functional on a k-mesh, and lined up by the potential at its inner atoms. They are the bulk material's, and lack a thin layer's confinement, though a monolayer's are those of the lone sheet. A crystal's have r²SCAN's shift from spin–orbit coupling, which nothing else has, and a glass's lie in the tails of its bands. No energy has vibrations or temperature.", "known_errors": "Against 10 measured levels of dangling bonds at Si and SiC under SiO₂, HSE06 was 0.58 eV off on average (28% of the gap). That failed our check, as it did no better between like cases than predicting no change. On Si its +1/0 levels were on average 0.31 eV too low (28%), and its 0/−1 levels 0.13 eV too high (12%). Against 46 measured levels of main-group defects in bulk crystals, placed in the middle of such stacks' channels, HSE06 gave a value for 43, and was 0.13 eV off on average (7% of the gap). That missed our marks, but beat predicting no change between like cases. Against 24 measured levels of transition metals placed likewise, HSE06 was 0.18 eV off on average (13% of the gap). That passed our check. Against 9 measured levels in insulators, which are less surely assigned, HSE06 gave a value for 7, and was 0.54 eV off on average (8% of the insulator's calculated gap), mostly too low. That missed our marks, but beat predicting no change between like cases. Against 36 measured valence offsets at insulators, HSE06 was 0.73 eV off on average (36% of their size), mostly too low. That missed our marks, but beat predicting no change between like cases. HSE06's isotropic hyperfine couplings were a median of 22% from 9 measured ones. That missed our marks, but beat predicting no change between like cases. A 4×4 k-mesh moved r²SCAN's formation energies of seven defects by up to 0.03 eV (about 1%) in a stack on Si that is 12 Å wide, and a Si vacancy's by 0.18 eV (about 5%) in one of 11 Å. The search for forms had one round unless the method says two, and it can miss a lower one, above all in a glass. After one round, a harder search put some charge over 0.1 eV lower in r²SCAN in 18 of 70 random defects, by 0.55 eV on average (19% of those formation energies) and up to 1.3. After two, a third round did so in 8 of 50 others, by 0.47 eV on average (23% of those formation energies) and up to 1.0. A state with fewer than two unpaired electrons had our DFT code's light search for lower electronic states, and its standard one lowered none of 180 such states. In 139 defects, VASP's r²SCAN levels on the same structures differed by 0.02 eV on average (0.8% of the first layer's HSE06 gap).", "notes": ["In HSE06 these atoms have left their sites in the clean stack, by up to 3.3 Å: in charge +5 and +4, N271, O64, O203 and O265; in charge +3 and +2, O64, O203 and O265; in charge +1, O203 and O265. The energies and levels of such a charge include that rearrangement.", "In charge +3, +2 and +1 the atoms ended in different forms in HSE06 and r²SCAN, so part of their difference is one of structure.", "In HSE06's charge +5, +4, +3, +2 and +1 the stack has rebonded well beyond the defect, and an atom over 5 Å away has moved by over 1 Å. Its energy and levels include that rearrangement.", "In HSE06's charge +5, +4, +3, +2 and +1 the atoms that have moved or rebonded reach nearly or right across the cell, so that form may need its own periodic images. A cell of twice the area gave no check of it.", "A level within about 1 eV of an edge of amorphous In₃GaZn₂O₈ may be that of a carrier which the glass traps by itself, beside the defect.", "In charge +4 it lies 5.1 Å into the amorphous In₃GaZn₂O₈ from interface 1, amorphous In₃GaZn₂O₈ under amorphous Al₂O₃.", "In HSE06 the valence band of amorphous Al₂O₃ reaches into the gap of amorphous In₃GaZn₂O₈, to 0.12 eV, so a level or a Fermi level under that lies in that band."], "conventions": "Edges, levels and orbitals count from each functional's own valence edge of amorphous In₃GaZn₂O₈, where that layer comes nearest to the defect. A formation energy has the Fermi level there, and exchanges atoms with N₂ molecules and O₂ molecules. Atoms keep their numbers in the clean stack. The near atoms' places count from the defect's centre, with z across the layers. Each is at its periodic image nearest that, so a bond may cross the cell's edge. An IAO charge is an atom's charge in our DFT code's intrinsic atomic orbitals. A distortion includes any shift of whole layers against each other, which so small a cell can exaggerate.", "the_site_in_the_clean_stack_in_HSE06": {"atoms": [{"atom": "O248", "bonds_angstrom": ["Ga 1.942", "Zn 2.008", "Zn 2.023", "In 2.288"], "bond_angles_degrees": [91.7, 97.2, 106.0, 106.6, 118.3, 130.1]}]}, "band_edges_eV": {"HSE06": {"amorphous In₃GaZn₂O₈": {"valence": 0.0, "conduction": 2.26}, "amorphous Al₂O₃": {"conduction": 5.56}}, "HISS": {"amorphous In₃GaZn₂O₈": {"valence": 0.0, "conduction": 3.19}, "amorphous Al₂O₃": {"valence": 0.04, "conduction": 6.54}}, "TASK": {"amorphous In₃GaZn₂O₈": {"valence": 0.0, "conduction": 2.07}, "amorphous Al₂O₃": {"valence": 0.01, "conduction": 6.13}}, "r²SCAN": {"amorphous In₃GaZn₂O₈": {"valence": 0.0, "conduction": 1.18}, "amorphous Al₂O₃": {"conduction": 4.5}}}, "lowest held charges as the Fermi level rises through the gap of amorphous In₃GaZn₂O₈": {"HSE06": ["+5", "+3", "−1"], "HISS": ["+5", "+3", "−1"], "TASK": ["+5", "+3", "−1"], "r²SCAN": ["+5", "+3", "−1"]}, "charge_transition_levels": [{"charges": "+5/+4", "against amorphous In₃GaZn₂O₈": {"in the gap": ["HSE06", "HISS", "TASK", "r²SCAN"]}, "in_HSE06": {"both_charges_can_be_the_lowest": false, "mass_weighted_distortion_angstrom_root_u": 22.8, "note": "The two charges differ in their bonds, so the distortion and any relaxation energy include that rebonding, which may have a barrier.", "from the edges of amorphous In₃GaZn₂O₈, eV": {"under_conduction": 0.67}, "from the edges of amorphous Al₂O₃, eV": {"over_valence": 1.47, "under_conduction": 3.97}}}, {"charges": "+5/+3", "eV": {"HSE06": 1.52, "HISS": 1.92, "r²SCAN": 0.57}, "against amorphous In₃GaZn₂O₈": {"in the gap": ["HSE06", "HISS", "TASK", "r²SCAN"]}, "in_HSE06": {"both_charges_can_be_the_lowest": true, "mass_weighted_distortion_angstrom_root_u": 21.7, "note": "The two charges differ in their bonds, so the distortion and any relaxation energy include that rebonding, which may have a barrier.", "from the edges of amorphous In₃GaZn₂O₈, eV": {"over_valence": 1.52, "under_conduction": 0.75}, "from the edges of amorphous Al₂O₃, eV": {"over_valence": 1.39, "under_conduction": 4.04}}}, {"charges": "+4/+3", "against amorphous In₃GaZn₂O₈": {"in the gap": ["HSE06", "HISS", "r²SCAN"], "under the valence edge": ["TASK"]}, "in_HSE06": {"both_charges_can_be_the_lowest": false, "mass_weighted_distortion_angstrom_root_u": 17.8, "note": "The two charges differ in their bonds, so the distortion and any relaxation energy include that rebonding, which may have a barrier.", "from the edges of amorphous In₃GaZn₂O₈, eV": {"under_conduction": 0.82}, "from the edges of amorphous Al₂O₃, eV": {"over_valence": 1.32, "under_conduction": 4.12}}}, {"charges": "+3/+2", "eV": {"HSE06": 1.87, "HISS": 2.31, "TASK": 1.2}, "against amorphous In₃GaZn₂O₈": {"in the gap": ["HSE06", "HISS", "TASK", "r²SCAN"]}, "in_HSE06": {"both_charges_can_be_the_lowest": false, "mass_weighted_distortion_angstrom_root_u": 9.7, "note": "The two charges differ in their bonds, so the distortion and any relaxation energy include that rebonding, which may have a barrier.", "from the edges of amorphous In₃GaZn₂O₈, eV": {"over_valence": 1.87, "under_conduction": 0.39}, "from the edges of amorphous Al₂O₃, eV": {"over_valence": 1.75, "under_conduction": 3.69}, "at the fixed atoms of charge +2": {"vertical_level_eV": 0.25, "relaxation_energy_eV": 1.62}}}, {"charges": "+3/−1", "eV": {"HSE06": 1.7, "HISS": 2.23, "TASK": 0.72}, "against amorphous In₃GaZn₂O₈": {"in the gap": ["HSE06", "HISS", "TASK", "r²SCAN"]}, "in_HSE06": {"both_charges_can_be_the_lowest": true, "mass_weighted_distortion_angstrom_root_u": 34.1, "note": "The two charges differ in their bonds, so the distortion and any relaxation energy include that rebonding, which may have a barrier.", "from the edges of amorphous In₃GaZn₂O₈, eV": {"over_valence": 1.7, "under_conduction": 0.56}, "from the edges of amorphous Al₂O₃, eV": {"over_valence": 1.58, "under_conduction": 3.86}}}, {"charges": "+2/+1", "eV": {"HSE06": 1.92, "HISS": 2.6, "TASK": 0.85, "r²SCAN": 0.92}, "against amorphous In₃GaZn₂O₈": {"in the gap": ["HSE06", "HISS", "TASK", "r²SCAN"]}, "in_HSE06": {"both_charges_can_be_the_lowest": false, "mass_weighted_distortion_angstrom_root_u": 17.7, "note": "The two charges differ in their bonds, so the distortion and any relaxation energy include that rebonding, which may have a barrier.", "from the edges of amorphous In₃GaZn₂O₈, eV": {"over_valence": 1.92, "under_conduction": 0.34}, "from the edges of amorphous Al₂O₃, eV": {"over_valence": 1.79, "under_conduction": 3.64}, "at the fixed atoms of charge +1": {"vertical_level_eV": 0.02, "relaxation_energy_eV": 1.9}}}, {"charges": "+1/0", "eV": {"HSE06": 2.0, "HISS": 2.4, "TASK": 0.6, "r²SCAN": 0.7}, "against amorphous In₃GaZn₂O₈": {"in the gap": ["HSE06", "HISS", "TASK", "r²SCAN"]}, "in_HSE06": {"both_charges_can_be_the_lowest": false, "mass_weighted_distortion_angstrom_root_u": 24.6, "note": "The two charges differ in their bonds, so the distortion and any relaxation energy include that rebonding, which may have a barrier.", "from the edges of amorphous In₃GaZn₂O₈, eV": {"over_valence": 2.0, "under_conduction": 0.27}, "from the edges of amorphous Al₂O₃, eV": {"over_valence": 1.87, "under_conduction": 3.57}}}, {"charges": "0/−1", "eV": {"HSE06": 1.02, "HISS": 1.6, "TASK": 0.21}, "against amorphous In₃GaZn₂O₈": {"in the gap": ["HSE06", "HISS", "TASK", "r²SCAN"]}, "in_HSE06": {"both_charges_can_be_the_lowest": false, "mass_weighted_distortion_angstrom_root_u": 5.1, "note": "The two charges differ in their bonds, so the distortion and any relaxation energy include that rebonding, which may have a barrier.", "from the edges of amorphous In₃GaZn₂O₈, eV": {"over_valence": 1.02, "under_conduction": 1.25}, "from the edges of amorphous Al₂O₃, eV": {"over_valence": 0.89, "under_conduction": 4.54}, "at the fixed atoms of charge 0": {"vertical_level_eV": 2.27, "relaxation_energy_eV": 1.25}, "at the fixed atoms of charge −1": {"vertical_level_eV": 0.04, "relaxation_energy_eV": 0.98}, "eV in a cell of twice the area": 1.02}}], "U = E(q+1) + E(q−1) − 2E(q), in eV, by q": {"+2": {"HSE06": 0.05, "HISS": 0.29, "TASK": -0.35}, "+1": {"HSE06": 0.08, "HISS": -0.2, "TASK": -0.25, "r²SCAN": -0.21}, "0": {"HSE06": -0.98, "HISS": -0.8, "TASK": -0.38, "r²SCAN": -0.34}}, "charge_states": [{"charge": "+5", "formation_energy_eV": {"HSE06": -4.1, "HISS": -6.27}, "in_HSE06": {"net_spin_moment_mu_B": 0, "atoms": [{"atom": "N271", "bonds_angstrom": {"O265": 1.225, "O127": 1.261, "In30": 2.373}, "bond_angles_degrees": [109.2, 117.1, 133.7], "iao_charge": 0.38}, {"atom": "Ga5", "bonds_angstrom": {"O89": 1.867, "O135": 1.873, "O121": 1.885, "O257": 1.911}, "bond_angles_degrees": [91.6, 95.7, 109.9, 111.7, 119.5, 121.4], "iao_charge": 1.11, "iao_charge_in_the_clean_stack": 1.07}, {"atom": "O96", "bonds_angstrom": {"Al143": 1.857, "In19": 2.05, "In9": 2.276}, "bond_angles_degrees": [88.2, 123.9, 136.2], "iao_charge": -0.86, "iao_charge_in_the_clean_stack": -0.83}, {"atom": "In6", "bonds_angstrom": {"O103": 2.06, "O258": 2.091, "O266": 2.107, "O85": 2.162, "O78": 2.466}, "iao_charge": 1.25, "iao_charge_in_the_clean_stack": 1.19}, {"atom": "O224", "bonds_angstrom": {"Zn50": 1.918, "Zn56": 2.001, "In36": 2.175, "In33": 2.401}, "bond_angles_degrees": [84.2, 91.9, 91.9, 96.6, 127.2, 140.9], "iao_charge": -1.1, "iao_charge_in_the_clean_stack": -1.1}, {"atom": "In9", "bonds_angstrom": {"O93": 2.044, "O92": 2.074, "O89": 2.178, "O97": 2.222, "O96": 2.276}, "iao_charge": 1.22, "iao_charge_in_the_clean_stack": 1.19}, {"atom": "O128", "bonds_angstrom": {"Zn51": 1.917, "Zn45": 1.945, "Ga15": 1.992}, "bond_angles_degrees": [87.9, 103.9, 108.9], "iao_charge": -1.09, "iao_charge_in_the_clean_stack": -1.17}, {"atom": "Ga15", "bonds_angstrom": {"O88": 1.839, "O77": 1.862, "O100": 1.865, "O128": 1.992}, "bond_angles_degrees": [92.7, 93.2, 98.3, 107.1, 118.7, 132.1], "iao_charge": 0.99, "iao_charge_in_the_clean_stack": 0.97}], "new_bonds_angstrom": {"Ga1–O203": 1.9, "Ga1–O242": 1.93, "In6–O78": 2.47, "Ga15–O128": 1.99, "In19–O126": 2.43, "In21–O64": 2.14, "In24–O110": 2.24, "In24–O231": 2.46, "In26–O214": 2.26, "In30–N271": 2.37, "In33–O224": 2.4, "In34–O256": 2.38, "In39–O72": 2.26, "Zn41–O74": 2.11, "Zn42–O195": 2.08, "Zn44–O104": 2.3, "Zn51–O93": 2.18, "Zn52–O203": 2.06, "Zn54–O87": 1.92, "Zn54–O203": 1.94, "Zn60–O68": 1.96, "O127–N271": 1.26, "Al170–O222": 2.2}, "broken_bonds_angstrom": {"Ga5–O96": 2.66, "In6–O224": 3.82, "In9–O128": 2.54, "Ga15–O63": 2.3, "In17–O64": 4.05, "Ga20–O265": 4.87, "In21–O265": 4.57, "In22–O203": 4.69, "In26–O87": 3.79, "In29–O64": 2.91, "In31–O206": 3.34, "In33–O67": 3.04, "In37–O203": 3.55, "Zn41–O132": 3.17, "Zn42–O87": 2.87, "Zn44–O74": 3.04, "Zn51–O88": 2.75, "Zn52–O265": 4.53, "Zn54–O127": 2.59, "Zn59–O266": 2.9, "Zn60–O64": 4.51, "O97–Al187": 2.47, "Al165–O222": 2.74}, "largest_move_of_a_host_atom_angstrom": {"within 5 Å": 3.24, "beyond": 2.0}, "localised_orbitals": [{"eV": 2.57, "spin": "both", "filling": 0.0, "share_on_the_near_atoms": 0.9, "largest_shares": {"N271": 0.42, "O265": 0.21, "O127": 0.14}}], "included_correction_for_periodic_images_eV": 0.92, "near_atoms_angstrom": {"O265": [-0.49, -1.89, 0.04], "Zn54": [-1.52, -0.64, -1.15], "O81": [-0.17, 2.02, 1.63], "Zn41": [-0.07, 0.42, 2.76], "O132": [2.59, 1.03], "Ga1": [-1.21, 2.54, 0.2], "O91": [1.19, -2.5], "Zn52": [-0.4, -2.52], "N271": [-1.05, -2.98], "Zn42": [1.47, -0.67, -2.8], "O68": [0.11, 3.19, -1.24], "In24": [3.21, 0.9, -0.95], "O90": [-1.68, -0.64, 2.99], "O237": [-3.29, -1.11], "O103": [0.94, -1.18, 3.21], "O72": [-2.99, 1.76, 1.2], "O127": [-1.64, -3.23, -1.14], "In6": [2.11, -2.46, 2.1], "O258": [2.44, -3.14], "Ga2": [-2.99, 0.56, 2.63], "O263": [3.01, 2.84, -0.31], "Zn56": [-3.83, 1.41], "O78": [0.09, -3.79, 2.59], "Zn50": [4.03, -2.21, -0.51], "O266": [3.71, 3.03], "In33": [-4.04, -2.72, -1.46], "In30": [-1.27, -4.85, 1.4], "O85": [2.66, -4.41], "O100": [-2.59, 4.61, -2.99], "O224": [-5.44, -2.77, 0.49], "Ga15": [-2.47, 3.72, -4.63], "O88": [-0.75, 3.96, -5.24], "O77": [-3.8, 2.52, -5.1], "In36": [-4.93, -4.79, 1.12], "O257": [2.22, -2.5, -6.43], "Zn45": [-3.86, -5.05, -3.89], "O121": [5.02, -2.12, -5.12], "O93": [-3.26, -3.13, -6.59], "In19": [3.55, 5.21, -4.94], "O135": [3.89, -0.45, -7.04], "Zn51": [-1.85, -4.75, -6.28], "Ga5": [4.09, -2.29, -6.76], "O128": [-3.32, 5.23, -5.61], "O96": [4.35, -4.94, -6.63], "In9": [-4.56, -4.48, -7.41], "O89": [4.93, -3.12, -8.2], "Al143": [3.87, -5.42, -8.36], "O97": [-3.57, -4.34, -9.39], "O92": [-5.29, 4.81, -8.32]}}, "higher_forms_without_the_electronic_search": {"r²SCAN": [{"eV_higher": 0.45, "net_spin_moment_mu_B": 0, "new_bonds_angstrom": {"Ga1–O203": 1.92, "Ga1–O242": 1.93, "In6–O78": 2.48, "In21–O64": 2.19, "In24–O110": 2.41, "In26–O214": 2.32, "In31–O106": 2.34, "In37–O64": 2.07, "Zn41–O74": 2.13, "Zn52–O203": 2.02, "Zn54–O203": 2.12, "Zn60–O68": 1.98, "O82–Al149": 2.04, "O90–N271": 1.32, "O115–Al182": 2.17, "O134–Al171": 2.17, "O265–N271": 1.22}, "broken_bonds_angstrom": {"In6–O224": 3.37, "In17–O64": 4.06, "Ga20–O265": 5.33, "In21–O265": 4.33, "In22–O203": 4.87, "In26–O87": 3.71, "In31–O206": 3.63, "In33–O67": 3.37, "In37–O203": 3.76, "In40–O90": 3.18, "Zn44–O74": 2.86, "Zn52–O265": 4.44, "Zn54–O265": 2.32, "Zn59–O266": 2.91, "Zn60–O64": 4.32, "O82–Al176": 2.65, "Al165–O222": 2.58}}, {"eV_higher": 0.53, "net_spin_moment_mu_B": 0, "new_bonds_angstrom": {"Ga1–O203": 1.92, "Ga1–O242": 1.92, "In6–O78": 2.38, "In21–O64": 2.19, "In24–O110": 2.41, "In26–O214": 2.32, "In31–O106": 2.33, "In37–O64": 2.07, "Zn41–O74": 2.11, "Zn41–N271": 2.12, "Zn52–O203": 2.02, "Zn54–O203": 2.11, "Zn60–O68": 1.98, "O82–Al149": 2.04, "O90–N271": 1.32, "O115–Al182": 2.17, "O134–Al171": 2.15, "O265–N271": 1.21}, "broken_bonds_angstrom": {"In6–O224": 3.43, "In17–O64": 4.09, "Ga20–O265": 5.42, "In21–O265": 4.53, "In22–O203": 4.91, "In26–O87": 3.71, "In30–O242": 2.59, "In31–O206": 3.67, "In33–O67": 3.36, "In37–O203": 3.79, "In40–O90": 3.11, "Zn41–O90": 2.88, "Zn44–O74": 2.79, "Zn52–O265": 4.81, "Zn54–O265": 2.34, "Zn59–O266": 2.98, "Zn60–O64": 4.32, "O82–Al176": 2.65}}]}}, {"charge": "+4", "formation_energy_eV": {"HSE06": -2.5, "HISS": -4.26}, "in_HSE06": {"net_spin_moment_mu_B": 1, "atoms": [{"atom": "N271", "bonds_angstrom": {"O265": 1.316, "O90": 1.381, "Zn56": 2.242}, "bond_angles_degrees": [108.4, 114.9, 127.4]}, {"atom": "Ga5", "bonds_angstrom": {"O89": 1.878, "O135": 1.88, "O257": 1.905, "O121": 1.91}, "bond_angles_degrees": [91.7, 95.3, 107.1, 111.1, 119.1, 124.7], "iao_charge": 1.1, "iao_charge_in_the_clean_stack": 1.07}, {"atom": "O96", "bonds_angstrom": {"Al143": 1.847, "In19": 2.047, "In9": 2.268}, "bond_angles_degrees": [88.9, 125.2, 132.6], "iao_charge": -0.87, "iao_charge_in_the_clean_stack": -0.83}, {"atom": "In6", "bonds_angstrom": {"O266": 2.075, "O258": 2.092, "O85": 2.114, "O103": 2.12, "O78": 2.458}, "iao_charge_in_the_clean_stack": 1.19}, {"atom": "O224", "bonds_angstrom": {"Zn50": 1.884, "Zn56": 1.981, "In36": 2.095}, "bond_angles_degrees": [96.1, 122.6, 123.6], "iao_charge": -1.13, "iao_charge_in_the_clean_stack": -1.1}, {"atom": "In17", "bonds_angstrom": {"O238": 2.097, "O131": 2.105, "O243": 2.117, "O95": 2.131, "O75": 2.152}, "iao_charge": 1.16, "iao_charge_in_the_clean_stack": 1.14}, {"atom": "O64", "bonds_angstrom": {"In37": 2.053, "In22": 2.167, "In21": 2.174}, "bond_angles_degrees": [111.1, 111.7, 119.6], "iao_charge_in_the_clean_stack": -0.96}, {"atom": "Ga20", "bonds_angstrom": {"O67": 1.843, "O76": 1.843, "O87": 1.852, "O63": 1.943}, "bond_angles_degrees": [95.1, 101.4, 108.4, 110.2, 114.5, 126.9], "iao_charge": 1.02, "iao_charge_in_the_clean_stack": 1.01}], "new_bonds_angstrom": {"Ga1–O203": 1.91, "Ga1–O242": 1.91, "In6–O78": 2.46, "In21–O64": 2.17, "In26–O214": 2.34, "In31–O106": 2.33, "In37–O64": 2.05, "Zn41–O265": 2.04, "Zn52–O203": 2.0, "Zn54–O87": 2.07, "Zn54–O203": 2.28, "Zn56–N271": 2.24, "Zn60–O68": 1.98, "O82–Al149": 2.1, "O90–N271": 1.38, "O115–Al182": 2.15, "O134–Al171": 2.1, "O265–N271": 1.32}, "broken_bonds_angstrom": {"Ga5–O96": 2.67, "In6–O224": 3.45, "In17–O64": 4.1, "Ga20–O265": 5.14, "In21–O265": 4.11, "In22–O203": 4.79, "In26–O87": 3.83, "In29–O64": 2.55, "In30–O242": 2.59, "In31–O206": 3.79, "In33–O67": 3.48, "In37–O203": 3.64, "In38–O132": 2.76, "In40–O90": 2.72, "Zn52–O265": 4.32, "Zn59–O266": 3.08, "Zn60–O64": 4.34, "O82–Al176": 2.63}, "largest_move_of_a_host_atom_angstrom": {"within 5 Å": 3.31, "beyond": 1.91}, "hirshfeld_spins": {"N271": 0.57, "O265": 0.22, "O90": 0.1}, "hyperfine_couplings_MHz": [{"atom": "N271", "isotope": "N-14", "isotropic": 45.9, "principal_values": [5.4, 7.2, 125.1]}, {"atom": "Ga2", "isotope": "Ga-69", "isotropic": 106.0, "principal_values": [98.1, 99.4, 120.6]}, {"atom": "O265", "isotope": "O-17", "isotropic": -29.4, "principal_values": [-108.3, 8.7, 11.4]}, {"atom": "O90", "isotope": "O-17", "isotropic": -22.5, "principal_values": [-57.8, -6.2, -3.4]}], "localised_orbitals": [{"spin": "up", "filling": 1.0, "share_on_the_near_atoms": 0.94, "largest_shares": {"O265": 0.24}}, {"eV": 3.7, "spin": "down", "filling": 0.0, "largest_shares": {"O265": 0.14, "O90": 0.07}}], "included_correction_for_periodic_images_eV": 0.52, "near_atoms_angstrom": {"O265": [-1.12, 0.86], "Zn41": [0.37, 1.97], "Zn54": [-1.12, -1.05], "O132": [2.16, 0.44, 1.13], "O81": [-0.22, 1.75], "Ga1": [-1.26, 2.45, 0.24], "N271": [-1.75, -1.42, 1.74], "Zn52": [-0.4, 1.77, -2.33], "O91": [1.4, 1.05, -2.45], "In24": [2.87, -0.86], "O90": [-0.6, 2.84], "Zn42": [0.77, -0.61, -3.2], "O68": [0.16, 3.16, -1.14], "O87": [-1.24, -0.89, -3.08], "O103": [0.94, -1.21, 3.34], "O72": [-3.01, 1.79], "O237": [-3.51, -1.19], "O258": [-3.11, 0.23], "In6": [2.16, -2.54, 2.22], "Ga2": [-2.99, 2.66], "O263": [2.98, 2.76, -0.34], "In21": [-4.01, 0.82, -0.84], "Zn56": [-3.87, -2.02, 1.31], "Ga20": [-2.57, 0.17, -3.79], "O63": [1.73, -4.03], "O78": [-3.83, 2.67], "Zn50": [4.19, -2.23, -0.37], "O266": [3.68, -1.36, 3.0], "O67": [-4.18, 0.09, -2.9], "In37": [-3.64, 4.28, -1.16], "O64": [-4.82, 2.67, -1.65], "O85": [2.74, -4.47, 2.86], "O224": [5.36, -2.84, 0.97], "O95": [2.76, -5.42, -1.27], "O76": [-3.05, -0.46, -5.46], "O243": [5.29, -2.69, -2.12], "O238": [3.06, -4.2, -3.72], "In17": [4.49, -4.64, -2.25], "O75": [-4.72, -4.93, -1.09], "In36": [-5.0, -4.83, 1.13], "In22": [-5.44, 2.75, -3.72], "O257": [2.2, -2.49, -6.4], "O121": [4.9, -5.03], "In19": [3.55, 5.18, -4.96], "O135": [3.81, -0.41, -7.05], "O131": [5.3, 4.95, -3.58], "Ga5": [4.06, -2.24, -6.72], "O96": [4.29, -4.9, -6.63], "In9": [-4.59, -4.45, -7.32], "O89": [4.85, -3.09, -8.2], "Al143": [3.86, -5.34, -8.37]}}, "higher_forms_without_the_electronic_search": {"HSE06": [{"eV_higher": 0.27, "net_spin_moment_mu_B": 1, "new_bonds_angstrom": {"Ga1–O203": 1.93, "Ga1–O242": 1.94, "In21–O64": 2.17, "In24–O110": 2.37, "In26–O214": 2.32, "In31–O106": 2.34, "Zn41–O74": 2.06, "Zn52–O203": 2.0, "Zn54–O87": 2.02, "Zn54–O203": 2.15, "Zn54–N271": 2.18, "Zn60–O68": 1.97, "O265–N271": 1.13}, "broken_bonds_angstrom": {"In6–O224": 2.9, "In17–O64": 4.09, "Ga20–O265": 5.71, "In21–O265": 5.29, "In22–O203": 4.8, "In26–O87": 3.73, "In29–O64": 2.83, "In31–O206": 3.68, "In33–O67": 3.33, "In37–O203": 3.66, "Zn41–O132": 3.0, "Zn44–O74": 3.01, "Zn52–O265": 4.86, "Zn54–O265": 2.81, "Zn60–O64": 4.46, "Al165–O222": 2.48}}], "r²SCAN": [{"eV_higher": 0.08, "net_spin_moment_mu_B": 1, "new_bonds_angstrom": {"Ga1–O203": 1.93, "Ga1–O242": 1.95, "In21–O64": 2.2, "In24–O110": 2.33, "In26–O214": 2.33, "In31–O106": 2.37, "In37–O64": 2.05, "Zn41–O74": 2.1, "Zn52–O203": 2.0, "Zn54–O87": 2.05, "Zn54–O203": 2.17, "Zn54–N271": 2.13, "Zn60–O68": 1.97, "Al170–O222": 2.2, "O265–N271": 1.15}, "broken_bonds_angstrom": {"In17–O64": 4.05, "Ga18–O129": 2.71, "Ga20–O265": 5.18, "In21–O265": 5.31, "In22–O203": 4.82, "In26–O87": 3.72, "In29–O64": 2.65, "In31–O206": 3.63, "In33–O67": 3.37, "In37–O203": 3.71, "Zn41–O132": 2.9, "Zn44–O74": 2.99, "Zn52–O265": 3.85, "Zn54–O265": 2.74, "Zn60–O64": 4.41, "Al165–O222": 2.69}}, {"eV_higher": 0.77, "net_spin_moment_mu_B": 1, "new_bonds_angstrom": {"Ga1–O242": 1.94, "Ga18–O193": 1.96, "In34–O256": 2.27, "In38–O138": 2.32, "Zn52–O126": 2.11, "Zn54–O78": 1.97, "Zn54–O90": 2.08, "Zn54–N271": 2.22, "Al170–O222": 2.05, "O265–N271": 1.16}, "broken_bonds_angstrom": {"Ga18–O78": 3.95, "Ga20–O265": 2.91, "In21–O265": 3.11, "In34–O67": 3.36, "In38–O132": 2.98, "In40–O90": 2.9, "Zn41–O81": 2.66, "Zn54–O265": 2.87, "Zn58–O256": 2.57, "O97–Al187": 2.56, "Al165–O222": 2.82}}, {"eV_higher": 1.11, "net_spin_moment_mu_B": 1, "new_bonds_angstrom": {"Ga1–O242": 1.95, "Ga18–O193": 1.98, "In21–O195": 2.37, "In34–O256": 2.3, "In38–O138": 2.23, "Zn52–O126": 2.12, "Zn54–O90": 2.0, "Zn54–O206": 2.15, "Al170–O222": 2.05, "O265–N271": 1.16}, "broken_bonds_angstrom": {"Ga18–O78": 2.89, "Ga20–O265": 2.88, "In21–O72": 3.12, "In21–O265": 3.49, "In26–O87": 2.7, "In31–O206": 3.36, "In34–O67": 2.75, "In38–O132": 3.25, "In40–O90": 3.36, "Zn41–O81": 2.87, "Zn52–O265": 2.75, "Zn54–O265": 2.83, "Zn58–O256": 2.51, "Zn59–O266": 2.48, "O97–Al187": 2.49, "Al165–O222": 2.79}}]}}, {"charge": "+3", "formation_energy_eV": {"r²SCAN": 1.8}, "in_HSE06": {"net_spin_moment_mu_B": 2, "atoms": [{"atom": "N271", "bonds_angstrom": {"O265": 1.228, "Zn54": 2.015, "Zn41": 2.081}, "bond_angles_degrees": [101.8, 126.1, 126.6], "iao_charge": -0.42}, {"atom": "O265", "bonds_angstrom": {"N271": 1.228}, "iao_charge": -0.24, "iao_charge_in_the_clean_stack": -1.07}, {"atom": "In6", "bonds_angstrom": {"O258": 2.09, "O266": 2.098, "O103": 2.099, "O85": 2.142}, "bond_angles_degrees": [83.9, 88.1, 99.9, 121.7, 122.0, 138.3], "iao_charge": 1.24, "iao_charge_in_the_clean_stack": 1.19}, {"atom": "O224", "bonds_angstrom": {"Zn50": 1.888, "Zn56": 1.973, "In36": 2.118}, "bond_angles_degrees": [95.0, 123.6, 124.0], "iao_charge": -1.14, "iao_charge_in_the_clean_stack": -1.1}, {"atom": "In17", "bonds_angstrom": {"O131": 2.095, "O238": 2.103, "O243": 2.118, "O95": 2.127, "O75": 2.167}, "iao_charge": 1.15, "iao_charge_in_the_clean_stack": 1.14}, {"atom": "O64", "bonds_angstrom": {"In37": 2.035, "In22": 2.124, "In21": 2.177}, "bond_angles_degrees": [111.0, 113.2, 124.9], "iao_charge": -0.82, "iao_charge_in_the_clean_stack": -0.96}, {"atom": "Ga20", "bonds_angstrom": {"O76": 1.839, "O87": 1.844, "O67": 1.845, "O63": 1.948}, "bond_angles_degrees": [95.6, 100.9, 107.2, 111.2, 111.4, 130.3], "iao_charge": 1.02, "iao_charge_in_the_clean_stack": 1.01}, {"atom": "In21", "bonds_angstrom": {"O110": 2.104, "O237": 2.152, "O64": 2.177, "O203": 2.188, "O67": 2.19}, "iao_charge": 1.2, "iao_charge_in_the_clean_stack": 1.2}], "new_bonds_angstrom": {"Ga1–O203": 1.9, "Ga1–O242": 1.92, "Ga11–O264": 2.18, "In21–O64": 2.18, "In24–O110": 2.49, "In31–O106": 2.32, "In39–O72": 2.27, "Zn41–N271": 2.08, "Zn44–O104": 2.11, "Zn52–O203": 1.99, "Zn54–O87": 2.05, "Zn54–N271": 2.02, "Zn60–O68": 1.98, "O134–Al171": 2.07}, "broken_bonds_angstrom": {"In6–O224": 3.32, "In17–O64": 4.11, "Ga20–O265": 4.83, "In21–O265": 5.21, "In22–O203": 4.74, "In26–O87": 3.81, "In29–O64": 2.83, "In30–O242": 2.58, "In31–O206": 3.63, "In33–O67": 3.3, "In37–O203": 3.55, "Zn41–O132": 2.84, "Zn44–O264": 2.57, "Zn52–O265": 3.48, "Zn54–O265": 2.56, "Zn59–O266": 2.65, "Zn60–O64": 4.43, "O134–Al179": 2.65}, "largest_move_of_a_host_atom_angstrom": {"within 5 Å": 3.37, "beyond": 2.0}, "hirshfeld_spins": {"N271": 0.94, "O265": 0.73}, "hyperfine_couplings_MHz": [{"atom": "O265", "isotope": "O-17", "isotropic": -34.8, "principal_values": [-79.9, -59.2, 34.7]}, {"atom": "Zn54", "isotope": "Zn-67", "isotropic": 36.2, "principal_values": [31.7, 32.4, 44.3]}, {"atom": "N271", "isotope": "N-14", "isotropic": 18.3, "principal_values": [-11.2, 25.6, 40.5]}, {"atom": "Zn41", "isotope": "Zn-67", "isotropic": 20.3, "principal_values": [16.1, 17.9, 26.9]}], "localised_orbitals": [{"eV": -0.17, "spin": "up", "filling": 1.0, "share_on_the_near_atoms": 0.89, "largest_shares": {"N271": 0.34, "O265": 0.27, "Zn54": 0.06}}, {"eV": 0.2, "spin": "up", "filling": 1.0, "share_on_the_near_atoms": 0.95, "largest_shares": {"N271": 0.51, "O265": 0.34}}, {"eV": 3.1, "spin": "down", "filling": 0.0, "share_on_the_near_atoms": 0.84, "largest_shares": {"O265": 0.3, "N271": 0.29, "Zn41": 0.07, "Zn54": 0.07}}, {"eV": 4.24, "spin": "down", "filling": 0.0, "share_on_the_near_atoms": 0.56, "largest_shares": {"N271": 0.28}}], "included_correction_for_periodic_images_eV": 0.41, "near_atoms_angstrom": {"N271": [-0.07, -0.94, 0.2], "O265": [0.89, -0.98, -0.57], "Zn41": [0.0, 2.06], "Zn54": [-1.62, -1.16], "O203": [-1.85, 1.21, -1.09], "O81": [1.93, 1.7], "Ga1": [-1.29, 2.44, 0.25], "O132": [2.56, 0.29, 1.16], "Zn52": [-0.37, 1.75, -2.31], "O91": [1.08, -2.48], "In24": [2.92, 0.72, -0.89], "Zn42": [-0.64, -3.13], "O68": [0.16, 3.15, -1.12], "O87": [-1.22, -0.93, -3.05], "O90": [-1.7, -0.73, 2.93], "O103": [0.98, -1.11, 3.21], "O72": [-2.95, 1.75, 1.27], "O237": [-3.44, -1.2], "In6": [2.23, -2.44, 2.18], "O258": [2.47, -3.16, 0.23], "Ga2": [-2.97, 0.54, 2.7], "O263": [2.99, 2.71, -0.37], "In21": [-3.99, 0.82, -0.85], "Ga20": [-2.54, 0.14, -3.77], "O63": [-1.41, 1.7, -4.02], "Zn56": [-3.97, 1.41], "Zn50": [4.18, -2.26], "O67": [-4.13], "O266": [3.76, -1.41, 3.17], "O110": [5.17, 0.89, 0.16], "O64": [-4.73, 2.64, -1.78], "In37": [-3.66, 4.26, -1.17], "O85": [2.61, -4.43, 2.89], "O224": [5.3, 0.97], "O95": [2.76, -5.45, -1.24], "O76": [-3.03, -0.45, -5.44], "O243": [5.3, -2.72, -2.13], "O238": [3.06, -4.2, -3.67], "In17": [4.49, -4.68, -2.2], "O75": [-4.7, -4.93], "In36": [-5.0, -4.84, 1.17], "In22": [-5.42, 2.79, -3.78], "O131": [5.33, 4.98, -3.58]}}, "higher_forms_without_the_electronic_search": {"r²SCAN": [{"eV_higher": 0.08, "net_spin_moment_mu_B": 2, "new_bonds_angstrom": {"Ga1–O203": 1.9, "Ga1–O242": 1.94, "In6–O78": 2.43, "In6–O265": 2.46, "Ga11–O264": 2.19, "In21–O64": 2.22, "In31–O106": 2.32, "In37–O64": 2.05, "Zn41–N271": 2.1, "Zn44–O104": 2.08, "Zn52–O203": 1.97, "Zn54–N271": 1.98, "Zn60–O68": 1.97, "O134–Al171": 2.08, "O265–N271": 1.24}, "broken_bonds_angstrom": {"In6–O224": 3.56, "In17–O64": 4.01, "Ga18–O129": 3.03, "Ga20–O265": 5.42, "In21–O265": 5.37, "In22–O203": 4.61, "In26–O87": 3.78, "In29–O64": 2.6, "In31–O206": 3.61, "In33–O67": 3.4, "In37–O203": 3.41, "Zn41–O132": 2.94, "Zn44–O264": 2.63, "Zn52–O265": 4.44, "Zn54–O265": 2.61, "Zn59–O266": 2.71, "Zn60–O64": 4.31, "O134–Al179": 2.71}}, {"eV_higher": 0.16, "net_spin_moment_mu_B": 2, "new_bonds_angstrom": {"Ga1–O203": 1.95, "Ga1–O242": 1.96, "In21–O64": 2.24, "In37–O64": 2.08, "In38–O138": 2.29, "Zn41–O265": 2.15, "Zn52–O203": 1.99, "Zn54–O87": 2.07, "Zn54–O203": 2.23, "Zn60–O68": 1.99, "Al170–O222": 2.28, "O265–N271": 1.27}, "broken_bonds_angstrom": {"In17–O64": 4.08, "Ga20–O265": 4.85, "In21–O265": 4.43, "In22–O203": 4.8, "In26–O87": 3.7, "In31–O206": 3.43, "In33–O67": 3.32, "In37–O203": 3.63, "In38–O132": 2.98, "Zn52–O265": 3.83, "Zn60–O64": 4.31, "Al165–O222": 2.63}}, {"eV_higher": 0.32, "net_spin_moment_mu_B": 0, "new_bonds_angstrom": {"Ga1–O203": 1.9, "Ga1–O242": 1.97, "In19–O126": 2.5, "In21–O64": 2.28, "In24–O110": 2.45, "In24–O265": 2.4, "In31–O106": 2.45, "In37–O64": 2.07, "Zn41–N271": 2.04, "Zn52–O203": 1.97, "Zn54–O87": 2.11, "Zn54–N271": 1.96, "Zn60–O68": 1.96}, "broken_bonds_angstrom": {"In17–O64": 3.98, "Ga18–O129": 2.61, "Ga20–O265": 4.67, "In21–O265": 5.12, "In22–O203": 4.66, "In26–O87": 3.85, "In29–O64": 2.5, "In31–O206": 3.42, "In33–O67": 3.3, "In37–O203": 3.41, "Zn52–O265": 3.2, "Zn54–O265": 2.62, "Zn60–O64": 4.29, "Al165–O222": 2.64}}, {"eV_higher": 0.56, "net_spin_moment_mu_B": 2, "new_bonds_angstrom": {"Ga1–O242": 1.97, "Ga18–O193": 1.98, "In34–O256": 2.3, "In38–O138": 2.31, "Zn41–N271": 2.31, "Zn43–O104": 2.17, "Zn52–O126": 2.16, "Zn54–O78": 1.94, "Zn54–N271": 2.09, "Al170–O222": 2.06, "O265–N271": 1.24}, "broken_bonds_angstrom": {"Ga18–O78": 4.12, "Ga20–O265": 3.28, "In21–O265": 3.05, "In34–O67": 3.27, "In38–O132": 2.98, "Zn41–O81": 2.65, "Zn52–O265": 2.73, "Zn54–O265": 2.74, "O97–Al187": 2.56, "Al165–O222": 2.82}}, {"eV_higher": 0.7, "net_spin_moment_mu_B": 0, "new_bonds_angstrom": {"Ga1–O203": 1.94, "Ga1–O242": 1.96, "In19–O126": 2.48, "In21–O64": 2.45, "In24–O265": 2.38, "In26–O214": 2.34, "In37–O64": 2.09, "In38–O138": 2.29, "Zn54–O87": 2.17, "Zn54–N271": 1.92, "Zn60–O68": 1.95, "Al170–O222": 2.26, "O265–N271": 1.24}, "broken_bonds_angstrom": {"In17–O64": 3.81, "Ga20–O265": 4.23, "In21–O265": 4.24, "In22–O203": 4.2, "In26–O87": 3.9, "In31–O206": 3.12, "In33–O67": 3.31, "In37–O203": 2.57, "In38–O132": 2.89, "Zn52–O265": 2.47, "Zn54–O265": 2.59, "Zn60–O64": 4.09, "Al165–O222": 2.69}}, {"eV_higher": 0.95, "net_spin_moment_mu_B": 2, "new_bonds_angstrom": {"Ga1–O242": 1.96, "Ga18–O193": 1.98, "In24–N271": 2.53, "In34–O256": 2.29, "In38–O138": 2.3, "Zn43–O104": 2.18, "Zn52–O126": 2.16, "Zn54–N271": 2.18, "Al170–O222": 2.07, "O265–N271": 1.25}, "broken_bonds_angstrom": {"Ga18–O78": 2.76, "Ga20–O265": 3.11, "In21–O265": 3.2, "In34–O67": 3.12, "In38–O132": 3.03, "In40–O90": 3.29, "Zn41–O81": 2.87, "Zn52–O265": 2.6, "Zn54–O265": 2.5, "O97–Al187": 2.52, "Al165–O222": 2.8}}, {"eV_higher": 0.99, "net_spin_moment_mu_B": 2, "new_bonds_angstrom": {"Ga1–O242": 1.97, "In13–O78": 2.44, "Ga18–O193": 1.97, "In21–O195": 2.39, "In24–N271": 2.4, "In31–O218": 2.37, "In38–O138": 2.25, "Zn41–N271": 2.19, "Zn43–O104": 2.16, "Zn52–O126": 2.17, "Zn54–O90": 1.99, "Al170–O222": 2.1, "O265–N271": 1.25}, "broken_bonds_angstrom": {"Ga18–O78": 2.86, "Ga20–O265": 3.47, "In21–O72": 3.1, "In21–O265": 4.17, "In26–O87": 2.89, "In34–O67": 2.6, "In38–O132": 2.74, "In40–O90": 3.39, "Zn41–O81": 2.94, "Zn52–O265": 2.81, "O97–Al187": 2.46, "Al165–O222": 2.77}}, {"eV_higher": 1.16, "net_spin_moment_mu_B": 0, "new_bonds_angstrom": {"Ga1–O203": 1.9, "Ga1–O242": 1.92, "In6–O78": 2.37, "In19–O126": 2.48, "In21–O64": 2.21, "In24–O110": 2.36, "In26–O214": 2.34, "In31–O106": 2.29, "In37–O64": 2.06, "In40–N271": 2.33, "Zn41–O265": 2.0, "Zn52–O203": 1.97, "Zn54–O87": 2.18, "Zn56–N271": 2.14, "Zn59–O138": 2.26, "Zn60–O68": 1.97, "O90–N271": 1.48, "O134–Al171": 2.14, "O265–N271": 1.46}, "broken_bonds_angstrom": {"In6–O224": 3.55, "In17–O64": 4.08, "Ga20–O265": 5.3, "In21–O265": 4.29, "In22–O203": 4.81, "In26–O87": 3.87, "In29–O64": 2.54, "In31–O206": 3.91, "In33–O67": 3.55, "In37–O203": 3.67, "In40–O90": 2.58, "Zn52–O265": 4.62, "Zn59–O266": 2.73, "Zn60–O64": 4.33, "O134–Al179": 2.6}}, {"eV_higher": 1.58, "net_spin_moment_mu_B": 0, "new_bonds_angstrom": {"Ga1–O242": 1.93, "Ga18–O193": 1.97, "In24–N271": 2.46, "In34–O256": 2.32, "In38–O138": 2.28, "Zn43–O104": 2.17, "Zn52–O126": 2.2, "Zn54–O90": 2.1, "Zn54–N271": 2.07, "Al170–O222": 2.07}, "broken_bonds_angstrom": {"Ga18–O78": 2.8, "Ga20–O265": 2.9, "In21–O265": 3.22, "In34–O67": 3.02, "In38–O132": 3.12, "In40–O90": 3.24, "Zn41–O81": 2.91, "Zn52–O265": 2.46, "Zn54–O265": 2.57, "O97–Al187": 2.52, "Al165–O222": 2.8}}, {"eV_higher": 1.77, "net_spin_moment_mu_B": 0, "new_bonds_angstrom": {"Ga1–O242": 2.0, "Ga1–N271": 2.16, "In13–O78": 2.4, "Ga18–O193": 1.97, "In21–O195": 2.32, "In31–O218": 2.36, "In34–O256": 2.4, "In38–O138": 2.24, "In39–O72": 2.2, "Zn43–O104": 2.19, "Zn52–O126": 2.12, "Zn54–O90": 2.08, "Zn54–N271": 2.06, "Zn60–O68": 2.26, "Al170–O222": 2.12, "O265–N271": 1.24}, "broken_bonds_angstrom": {"Ga18–O78": 2.79, "In21–O72": 3.24, "In21–O265": 3.1, "In26–O87": 2.99, "In31–O206": 2.67, "In38–O132": 3.25, "In40–O90": 3.45, "Zn41–O81": 2.89, "Zn52–O265": 2.41, "Zn54–O265": 2.81, "O97–Al187": 2.44, "Al165–O222": 2.77}}]}}, {"charge": "+2", "in_HSE06": {"net_spin_moment_mu_B": 1, "atoms": [{"atom": "N271", "bonds_angstrom": {"O265": 1.326, "Zn54": 1.89, "Zn41": 1.959}, "bond_angles_degrees": [104.3, 119.1, 131.9]}, {"atom": "O265", "bonds_angstrom": {"N271": 1.326, "In24": 2.159, "Zn42": 2.236}, "bond_angles_degrees": [91.6, 129.7, 131.4], "iao_charge": -0.54, "iao_charge_in_the_clean_stack": -1.07}, {"atom": "In6", "bonds_angstrom": {"O258": 2.101, "O103": 2.102, "O266": 2.103, "O85": 2.13}, "bond_angles_degrees": [85.4, 89.3, 103.5, 113.0, 130.7, 133.4], "iao_charge": 1.22, "iao_charge_in_the_clean_stack": 1.19}, {"atom": "O224", "bonds_angstrom": {"Zn50": 1.905, "Zn56": 1.978, "In36": 2.152}, "bond_angles_degrees": [93.3, 119.6, 124.7], "iao_charge": -1.14, "iao_charge_in_the_clean_stack": -1.1}, {"atom": "In17", "bonds_angstrom": {"O131": 2.086, "O95": 2.112, "O243": 2.123, "O238": 2.131, "O75": 2.155}, "iao_charge": 1.16, "iao_charge_in_the_clean_stack": 1.14}, {"atom": "O64", "bonds_angstrom": {"In37": 2.056, "In22": 2.133, "In21": 2.342}, "bond_angles_degrees": [103.1, 111.8, 120.7], "iao_charge": -0.82, "iao_charge_in_the_clean_stack": -0.96}, {"atom": "Ga20", "bonds_angstrom": {"O87": 1.826, "O67": 1.842, "O76": 1.852, "O63": 1.956}, "bond_angles_degrees": [97.9, 100.8, 104.6, 111.9, 112.3, 129.3], "iao_charge": 1.03, "iao_charge_in_the_clean_stack": 1.01}, {"atom": "In21", "bonds_angstrom": {"O110": 2.062, "O203": 2.105, "O67": 2.162, "O237": 2.188, "O64": 2.342}, "iao_charge": 1.21, "iao_charge_in_the_clean_stack": 1.2}], "new_bonds_angstrom": {"Ga1–O203": 1.89, "Ga1–O242": 1.97, "Ga11–O264": 2.16, "In19–O126": 2.43, "In21–O64": 2.34, "In24–O265": 2.16, "In26–O214": 2.36, "In31–O106": 2.36, "In37–O64": 2.06, "In39–O72": 2.25, "Zn41–N271": 1.96, "Zn42–O265": 2.24, "Zn44–O104": 2.12, "Zn52–O203": 1.97, "Zn54–O87": 2.23, "Zn54–N271": 1.89, "Zn60–O68": 1.96, "O134–Al171": 2.06, "O265–N271": 1.33}, "broken_bonds_angstrom": {"In6–O224": 2.99, "In17–O64": 3.94, "Ga20–O265": 4.28, "In21–O265": 4.65, "In22–O203": 4.44, "In26–O87": 3.85, "In29–O64": 2.54, "In31–O206": 3.53, "In33–O67": 3.3, "In37–O203": 3.04, "Zn41–O132": 2.71, "Zn44–O264": 2.61, "Zn52–O265": 2.56, "Zn54–O265": 2.56, "Zn60–O64": 4.21, "O134–Al179": 2.64}, "largest_move_of_a_host_atom_angstrom": {"within 5 Å": 2.81, "beyond": 1.81}, "hirshfeld_spins": {"N271": 0.61, "O265": 0.25}, "hyperfine_couplings_MHz": [{"atom": "O265", "isotope": "O-17", "isotropic": -29.2, "principal_values": [-119.9, 14.5, 17.8]}, {"atom": "N271", "isotope": "N-14", "isotropic": 34.1, "principal_values": [-3.3, -0.6, 106.1]}, {"atom": "Zn54", "isotope": "Zn-67", "isotropic": -35.6, "principal_values": [-39.2, -35.7, -31.8]}, {"atom": "Zn41", "isotope": "Zn-67", "isotropic": -20.9, "principal_values": [-23.7, -22.0, -16.9]}], "localised_orbitals": [{"spin": "up", "filling": 1.0, "share_on_the_near_atoms": 0.91, "largest_shares": {"N271": 0.34, "O265": 0.27, "Zn54": 0.09, "Zn41": 0.07}}, {"eV": 0.56, "spin": "up", "filling": 1.0, "share_on_the_near_atoms": 0.94, "largest_shares": {"N271": 0.49, "O265": 0.3}}, {"eV": 0.75, "spin": "down", "filling": 1.0, "share_on_the_near_atoms": 0.92, "largest_shares": {"N271": 0.34, "O265": 0.27, "Zn54": 0.09, "Zn41": 0.08}}, {"eV": 4.14, "spin": "down", "filling": 0.0, "share_on_the_near_atoms": 0.63, "largest_shares": {"O265": 0.14}}], "included_correction_for_periodic_images_eV": 0.19, "near_atoms_angstrom": {"N271": [-0.08, -0.73, 0.11], "O265": [0.63, -0.83], "Zn41": [0.06, -0.1, 1.96], "Zn54": [-1.49, -1.56, -0.84], "O81": [-0.09, 1.97, 1.69], "In24": [2.64], "Ga1": [-1.26, 2.54, 0.3], "O203": [-2.02, 1.63, -1.18], "Zn52": [1.76, -2.24], "O132": [2.66, 0.23, 1.29], "Zn42": [0.77, -0.56, -3.02], "O91": [1.5, 1.28, -2.63], "O87": [-1.26, -1.0, -2.98], "O68": [0.17, 3.22, -1.1], "O90": [-1.53, -0.7, 2.99], "O72": [-2.84, 1.76, 1.33], "O103": [1.13, -1.22, 3.2], "O237": [-3.4, -1.27], "Ga2": [-2.83, 0.52, 2.72], "O263": [2.93, 2.65, -0.29], "O258": [2.51, -3.1], "In6": [2.54, -2.37, 2.15], "In21": [-3.92, 0.8, -0.83], "Ga20": [-2.53, 0.1, -3.72], "O63": [-1.39, 1.66, -4.02], "Zn56": [-3.99, 1.39], "Zn50": [4.22, -2.2, -0.46], "O67": [-4.13, -0.02, -2.82], "O266": [3.98, -1.36, 3.3], "O110": [5.34, 0.91, 0.27], "In37": [-3.61, 4.22, -1.15], "O85": [2.66, -4.38, 2.86], "O64": [-4.91, 2.73, -1.71], "O224": [5.26, 1.0], "O76": [-3.03, -0.45, -5.41], "O238": [3.02, -4.15, -3.61], "O95": [2.79, 5.5], "O243": [5.26, -2.71, -2.15], "In17": [4.5, -4.69, -2.18], "O75": [-4.69, -4.94], "In36": [-4.99, -4.86, 1.16], "In22": [-5.41, -3.78], "O131": [5.31, 5.04, -3.62]}}, "higher_forms_without_the_electronic_search": {"r²SCAN": [{"eV_higher": 0.17, "net_spin_moment_mu_B": 1, "new_bonds_angstrom": {"Ga1–O203": 2.06, "Ga1–O242": 2.02, "Ga1–O265": 2.23, "In37–O64": 2.11, "In38–O138": 2.31, "Zn41–N271": 2.23, "Zn52–O203": 2.13, "Zn54–N271": 1.93, "Zn60–O68": 1.96, "O265–N271": 1.36}, "broken_bonds_angstrom": {"In17–O64": 3.27, "Ga20–O265": 3.69, "In21–O265": 2.87, "In22–O203": 4.05, "In26–O87": 3.61, "In33–O67": 3.08, "In38–O132": 2.86, "Zn41–O81": 2.61, "Zn54–O265": 2.41, "Zn60–O64": 3.7}}, {"eV_higher": 0.25, "net_spin_moment_mu_B": 1, "new_bonds_angstrom": {"Ga1–O203": 2.0, "Ga1–O242": 2.0, "In24–N271": 2.16, "In37–O64": 2.11, "In38–O138": 2.31, "Zn41–N271": 1.92, "Zn43–O104": 2.17, "Zn52–O203": 2.1, "Zn54–O87": 2.11, "Zn60–O68": 1.96, "O265–N271": 1.36}, "broken_bonds_angstrom": {"In17–O64": 3.67, "Ga20–O265": 3.78, "In21–O265": 3.44, "In22–O203": 4.09, "In26–O87": 3.73, "In31–O206": 3.11, "In33–O67": 3.35, "Zn41–O81": 2.73, "Zn60–O64": 3.95}}, {"eV_higher": 1.2, "net_spin_moment_mu_B": 1, "new_bonds_angstrom": {"Ga1–N271": 1.97, "In38–O138": 2.33, "Zn52–O126": 2.19, "Zn54–N271": 1.91, "Al170–O222": 2.15, "O265–N271": 1.35}, "broken_bonds_angstrom": {"Ga20–O265": 2.53, "In21–O265": 3.29, "In38–O132": 2.97, "Zn54–O265": 2.44, "O97–Al187": 2.51, "Al165–O222": 2.78}}, {"eV_higher": 1.25, "net_spin_moment_mu_B": 1, "new_bonds_angstrom": {"Ga1–O242": 2.09, "Ga1–N271": 2.06, "Ga18–O193": 2.0, "In21–O195": 2.4, "In31–O218": 2.36, "In38–O138": 2.24, "In39–O72": 2.14, "Zn43–O104": 2.18, "Zn52–O126": 2.23, "Zn54–O90": 2.14, "Zn54–N271": 1.97, "Zn60–O68": 2.22, "Al170–O222": 2.1, "O265–N271": 1.35}, "broken_bonds_angstrom": {"Ga18–O78": 2.65, "In21–O72": 3.07, "In21–O265": 3.27, "In38–O132": 3.28, "In40–O90": 3.34, "Zn41–O81": 2.73, "Zn54–O265": 2.78, "O97–Al187": 2.5, "Al165–O222": 2.8}}]}}, {"charge": "+1", "formation_energy_eV": {"HSE06": 2.73, "HISS": 2.48, "r²SCAN": 3.76}, "in_HSE06": {"net_spin_moment_mu_B": 0, "atoms": [{"atom": "N271", "bonds_angstrom": {"O265": 1.472, "Zn54": 1.934, "Zn41": 1.98, "In24": 2.204}, "bond_angles_degrees": [87.5, 106.3, 106.5, 108.9, 110.4, 133.1], "iao_charge": -0.88}, {"atom": "In10", "bonds_angstrom": {"O129": 2.05, "O104": 2.101, "O81": 2.122, "O263": 2.203, "O74": 2.253}, "iao_charge": 1.09, "iao_charge_in_the_clean_stack": 1.1}, {"atom": "O132", "bonds_angstrom": {"In38": 2.109, "In6": 2.147, "In24": 2.153, "Zn50": 2.177}, "bond_angles_degrees": [82.5, 90.9, 97.7, 106.0, 128.1, 133.4], "iao_charge": -0.91, "iao_charge_in_the_clean_stack": -0.91}, {"atom": "In17", "bonds_angstrom": {"O131": 2.082, "O75": 2.133, "O95": 2.143, "O238": 2.194, "O243": 2.22}, "iao_charge": 1.18, "iao_charge_in_the_clean_stack": 1.14}, {"atom": "O64", "bonds_angstrom": {"In22": 2.081, "In37": 2.12, "In29": 2.164}, "bond_angles_degrees": [97.2, 111.0, 151.1], "iao_charge": -0.85, "iao_charge_in_the_clean_stack": -0.96}, {"atom": "Ga20", "bonds_angstrom": {"O87": 1.812, "O67": 1.838, "O76": 1.842, "O63": 1.949}, "bond_angles_degrees": [96.8, 104.8, 105.5, 108.1, 111.5, 128.8], "iao_charge": 1.02, "iao_charge_in_the_clean_stack": 1.01}, {"atom": "O265", "bonds_angstrom": {"N271": 1.472, "Ga1": 2.029, "Zn52": 2.04}, "bond_angles_degrees": [81.9, 123.6, 125.6], "iao_charge": -0.68, "iao_charge_in_the_clean_stack": -1.07}, {"atom": "In21", "bonds_angstrom": {"O110": 2.042, "O203": 2.072, "O237": 2.107, "O67": 2.217, "O72": 2.34}, "iao_charge": 1.21, "iao_charge_in_the_clean_stack": 1.2}], "new_bonds_angstrom": {"Ga1–O203": 2.1, "Ga1–O242": 2.06, "In6–O132": 2.15, "Ga11–O264": 2.09, "In23–O238": 2.3, "In24–N271": 2.2, "In26–O214": 2.38, "In37–O64": 2.12, "Zn41–N271": 1.98, "Zn44–O104": 2.18, "Zn50–O132": 2.18, "Zn52–O203": 2.21, "Zn54–N271": 1.93, "Zn60–O68": 1.95, "O134–Al171": 2.05, "O265–N271": 1.47}, "broken_bonds_angstrom": {"In10–O132": 3.47, "In17–O64": 3.16, "Ga20–O265": 3.68, "In21–O265": 2.76, "In22–O203": 3.98, "In26–O87": 3.57, "In31–O206": 3.2, "In33–O67": 3.18, "Zn41–O132": 3.3, "Zn44–O264": 2.72, "Zn54–O265": 2.38, "Zn60–O64": 3.57, "O134–Al179": 2.64}, "largest_move_of_a_host_atom_angstrom": {"within 5 Å": 1.75}, "localised_orbitals": [{"eV": 0.19, "spin": "both", "filling": 1.0, "share_on_the_near_atoms": 0.84, "largest_shares": {"N271": 0.3, "O265": 0.29, "Zn54": 0.08}}, {"eV": 0.37, "spin": "both", "filling": 1.0, "share_on_the_near_atoms": 0.9, "largest_shares": {"N271": 0.35, "O265": 0.26, "Zn41": 0.07}}], "included_correction_for_periodic_images_eV": 0.07, "near_atoms_angstrom": {"N271": [-0.35], "O265": [-0.83, 0.63, -0.56], "Zn41": [-0.17, 1.92], "Zn54": [-1.09, -1.73, -0.61], "In24": [2.16, 0.23, -0.74], "O81": [-0.04, 2.04, 1.78], "Ga1": [-1.18, 2.47, 0.24], "Zn52": [-0.54, 1.75, -2.25], "O91": [1.29, -2.55], "O90": [-1.37, -0.74, 3.01], "Zn42": [0.61, -0.61, -3.29], "O72": [-2.69, 1.63, 1.3], "O68": [0.09, 3.21, -1.14], "O237": [-3.11, -1.39, -0.17], "O132": [3.25, 0.9], "O263": [2.72, 2.26, -0.16], "O203": [-2.51, 2.21, -1.37], "O87": [-1.28, -3.24], "In21": [-3.59, 0.62, -0.61], "In10": [2.04, 1.93], "Ga2": [-2.72, 0.42, 2.72], "In6": [2.94, -2.41, 2.1], "Ga20": [-2.6, 0.09, -3.74], "O63": [-1.47, 1.65, -4.03], "Zn50": [4.17, -2.1, -0.46], "O74": [1.77, 1.73, 4.06], "O67": [-4.08, -0.07, -2.66], "O129": [1.43, 4.37, 2.11], "O104": [4.07, 2.12, 2.38], "In38": [4.83, 0.17], "O110": [-5.42, 0.94, 0.23], "In37": [-3.6, 4.06, -1.14], "In29": [4.74, 2.9, 0.25], "O95": [5.28, -1.26], "O238": [3.03, -4.11, -3.47], "O76": [-3.16, -0.4, -5.42], "O243": [5.34, -2.66, -2.02], "O64": [-5.47, 3.26, -1.73], "O75": [-4.57, -4.93, -1.0], "In17": [4.59, -4.75, -2.06], "In22": [5.44, 3.0, -3.8], "O131": [5.31, 5.23, -3.72]}}, "higher_forms_without_the_electronic_search": {"r²SCAN": [{"eV_higher": 0.07, "net_spin_moment_mu_B": 0, "new_bonds_angstrom": {"Ga1–O203": 2.13, "Ga1–O242": 2.11, "Ga1–O265": 2.02, "In24–N271": 2.23, "In37–O64": 2.14, "In38–O138": 2.46, "Zn41–N271": 1.98, "Zn52–O203": 2.25, "Zn54–N271": 1.92, "Zn60–O68": 1.96, "O265–N271": 1.51}, "broken_bonds_angstrom": {"In17–O64": 3.01, "Ga20–O265": 3.63, "In21–O265": 2.83, "In22–O203": 3.95, "In26–O87": 3.6, "In33–O67": 2.99, "Zn54–O265": 2.36, "Zn60–O64": 3.58}}, {"eV_higher": 0.83, "net_spin_moment_mu_B": 0, "new_bonds_angstrom": {"Ga1–N271": 1.95, "In24–N271": 2.37, "In38–O138": 2.4, "Zn54–N271": 1.93, "Al170–O222": 2.22, "O265–N271": 1.61}, "broken_bonds_angstrom": {"Ga20–O265": 2.6, "In38–O132": 3.06, "O97–Al187": 2.45, "Al165–O222": 2.72}}, {"eV_higher": 0.88, "net_spin_moment_mu_B": 0, "new_bonds_angstrom": {"Ga1–N271": 1.95, "In24–N271": 2.3, "In38–O138": 2.39, "Zn42–O265": 2.27, "Zn54–N271": 1.97, "Al170–O222": 2.23, "O265–N271": 1.56}, "broken_bonds_angstrom": {"Ga20–O265": 2.67, "In21–O265": 3.24, "In38–O132": 2.82, "Al165–O222": 2.71}}, {"eV_higher": 1.0, "net_spin_moment_mu_B": 0, "new_bonds_angstrom": {"Ga1–O203": 1.96, "In19–O126": 2.38, "In24–O265": 2.14, "In37–O64": 2.09, "Zn41–N271": 1.92, "Zn42–O265": 2.25, "Zn52–O203": 2.13, "Zn54–N271": 1.83, "Zn60–O68": 1.97, "O265–N271": 1.49}, "broken_bonds_angstrom": {"In17–O64": 3.45, "Ga20–O265": 3.98, "In21–O265": 4.05, "In22–O203": 4.17, "In26–O87": 3.51, "In33–O67": 3.1, "In38–O132": 2.78, "Zn41–O81": 2.82, "Zn54–O265": 2.64, "Zn60–O64": 3.8}}]}}, {"charge": "0", "formation_energy_eV": {"HSE06": 4.72, "HISS": 4.89, "r²SCAN": 4.47}, "in_HSE06": {"net_spin_moment_mu_B": 1, "atoms": [{"atom": "N271", "bonds_angstrom": {"Ga1": 1.962, "Zn54": 1.979, "Zn41": 2.217, "In24": 2.246}, "bond_angles_degrees": [88.3, 92.8, 106.4, 108.6, 116.3, 134.4], "iao_charge": -0.94}], "new_bonds_angstrom": {"Ga1–N271": 1.96, "In24–N271": 2.25, "Zn41–N271": 2.22, "Zn54–N271": 1.98}, "largest_move_of_a_host_atom_angstrom": {"beyond": 0.06}, "hyperfine_couplings_MHz": [{"atom": "N271", "isotope": "N-14", "isotropic": 23.9, "principal_values": [-10.9, -10.4, 93.2]}, {"atom": "O265", "isotope": "O-17", "isotropic": -22.2, "principal_values": [-42.8, -12.0, -11.9]}, {"atom": "O90", "isotope": "O-17", "isotropic": -12.8, "principal_values": [-27.8, -5.3, -5.2]}, {"atom": "O132", "isotope": "O-17", "isotropic": -10.1, "principal_values": [-25.9, -2.5, -1.9]}], "localised_orbitals": [{"eV": 2.04, "spin": "down", "filling": 0.0, "share_on_the_near_atoms": 0.91, "largest_shares": {"N271": 0.55, "Zn41": 0.1}}], "included_correction_for_periodic_images_eV": 0.0, "near_atoms_angstrom": {"N271": [0.0, 0.0, 0.0], "Ga1": [-0.84, 1.71, 0.46], "Zn54": [-1.4, -1.24, -0.65], "Zn41": [0.58, -0.21, 2.13], "In24": [2.1, 0.48, -0.64], "O265": [-1.93, 0.32, -1.86], "O81": [0.07, 1.88, 2.08], "O132": [2.54, 0.26, 1.51], "O91": [1.17, 0.95, -2.56], "Zn52": [-0.59, 1.73, -2.36], "O68": [-0.65, 2.92, -0.9], "O72": [-2.6, 1.07], "O90": [-1.18, -0.82, 2.83], "Zn42": [0.56, -3.46], "O263": [2.56, 2.51], "Ga2": [-2.59, 0.3, 2.59], "O237": [-3.43, -1.36]}}, "change of HSE06's formation energy in a cell of twice the area, eV": 0.0, "higher_forms_without_the_electronic_search": {"HSE06": [{"eV_higher": 0.08, "net_spin_moment_mu_B": 1, "new_bonds_angstrom": {"Ga1–O242": 1.98, "In24–N271": 2.17, "Zn41–N271": 1.93, "Zn54–N271": 1.93}}], "r²SCAN": [{"eV_higher": 0.16, "net_spin_moment_mu_B": 1, "new_bonds_angstrom": {"Ga1–O242": 1.97, "In24–N271": 2.18, "Zn41–N271": 1.91, "Zn54–N271": 1.92}, "broken_bonds_angstrom": {"Zn41–O81": 2.54}}]}}, {"charge": "−1", "formation_energy_eV": {"HSE06": 5.74, "HISS": 6.49, "r²SCAN": 4.83}, "in_HSE06": {"net_spin_moment_mu_B": 0, "atoms": [{"atom": "N271", "bonds_angstrom": {"Zn41": 1.926, "Ga1": 1.927, "Zn54": 1.953, "In24": 2.163}, "bond_angles_degrees": [95.3, 100.9, 105.6, 107.2, 113.6, 129.1], "iao_charge": -1.29}, {"atom": "Zn41", "bonds_angstrom": {"N271": 1.926, "O103": 1.928, "O90": 2.027}, "bond_angles_degrees": [89.7, 111.7, 149.9], "iao_charge": 1.49, "iao_charge_in_the_clean_stack": 1.53}, {"atom": "O81", "bonds_angstrom": {"Ga1": 1.857, "Zn53": 1.946, "In10": 2.142}, "bond_angles_degrees": [90.4, 116.2, 116.8], "iao_charge": -0.99, "iao_charge_in_the_clean_stack": -1.0}], "new_bonds_angstrom": {"Ga1–N271": 1.93, "In24–N271": 2.16, "Zn41–N271": 1.93, "Zn54–N271": 1.95, "O134–Al171": 2.2}, "broken_bonds_angstrom": {"Zn41–O81": 2.48}, "largest_move_of_a_host_atom_angstrom": {"within 5 Å": 0.26, "beyond": 0.24}, "localised_orbitals": [{"spin": "both", "filling": 1.0, "share_on_the_near_atoms": 0.74, "largest_shares": {"N271": 0.31, "Zn41": 0.1, "O132": 0.08, "O90": 0.06}}], "included_correction_for_periodic_images_eV": 0.06, "near_atoms_angstrom": {"Ga1": [1.64, 0.5], "Zn54": [-1.3, -1.19], "Zn41": [0.41, -0.48, 1.97], "In24": [2.04, 0.42, -0.58], "O265": [-1.96, 0.32, -1.9], "O81": [1.96, 2.13], "Zn52": [-0.6, 1.7, -2.32], "O91": [1.17, 0.96, -2.58], "O68": [2.9, -0.86], "O72": [-2.57, 1.12], "O132": [2.76, 0.25, 1.55], "O90": [-1.29, -0.87, 2.99], "Zn42": [0.55, -3.45], "O263": [2.55, 2.48], "O237": [-3.43, -1.34], "Ga2": [-2.61, 0.3, 2.63], "In10": [2.16, 2.29, 2.09], "O103": [1.42, -1.47, 3.28], "Zn53": [-0.22, 3.73, 2.9]}}, "change of HSE06's formation energy in a cell of twice the area, eV": 0.01}], "agreement_of_the_functionals": {"formation_energies_of_one_sign": "3 of 7"}, "run_times": ["r²SCAN relaxation in our DFT code, 57 runs (270 atoms): 64 to 1,501 s each on 16 vCPUs (AMD EPYC, Intel Xeon, Intel Xeon 6975P-C).", "search of the defect's forms with the learned potential PET-MAD, 2 runs (270 atoms): 188 to 270 s each on 16 vCPUs (AMD EPYC, Intel Xeon).", "r²SCAN single point with a search for lower states in our DFT code, 8 runs (270 atoms): 129 to 645 s each on 16 vCPUs (AMD EPYC, Intel Xeon).", "r²SCAN rough single points on the proposed forms in our DFT code, 5 runs (270 atoms): 56 to 174 s each on 16 vCPUs (AMD EPYC, Intel Xeon).", "relaxations with a learned potential, and not DFT, 13 runs (270 atoms): 6 to 20 s each on one shared H100.", "r²SCAN single point with a search for lower states in our DFT code, 3 runs (270 atoms): 13 to 14 s each on one H100.", "HSE06 relaxation in our DFT code, 12 runs (270 to 540 atoms): 16 to 51 s each on one H200.", "HSE06 single point with a search for lower states in our DFT code (270 atoms): 598 s on 32 vCPUs (AMD EPYC).", "HSE06 relaxation in our DFT code, 9 runs (270 to 540 atoms): 22 to 293 s each on one H100.", "HSE06 single point with a search for lower states in our DFT code, 8 runs (270 atoms): 38 to 199 s each on one H100.", "HSE06 single point with a search for lower states in our DFT code, 5 runs (270 atoms): 34 to 86 s each on one H200.", "HISS single point with a search for lower states in our DFT code, 2 runs (270 atoms): 52 to 57 s each on one H100.", "HISS single point with a search for lower states in our DFT code (270 atoms): 909 s on 32 vCPUs (Intel Xeon).", "HISS single point with a search for lower states in our DFT code, 5 runs (270 atoms): 50 to 99 s each on one H200.", "TASK single point with a search for lower states in our DFT code, 2 runs (270 atoms): 13 to 15 s each on one H100.", "TASK single point with a search for lower states in our DFT code, 6 runs (270 atoms): 136 to 830 s each on 16 vCPUs (AMD EPYC, Intel Xeon).", "r²SCAN relaxation in our DFT code (270 atoms): 22 s on one H100."]}